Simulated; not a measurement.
{"formula": "LaNiCuSi2", "space_group": "P4/nmm", "property": "relaxed structure and formation energy", "method": {"name": "r²SCAN", "program": "dft", "known_error": "On alloys and other crystals with few anions or none in our tests, it missed measured formation enthalpies by 0.05 eV per atom and volumes by 1.5% on average. Its competing phases and elements may have used any of our builds. Put on one zero, their energies agreed within 0.13 meV per atom in nine of ten, but about one magnetic run in fifty ended in another state."}, "notes": ["A learned potential took the relaxation's first steps, and DFT finished it. No distortion of lower symmetry was looked for, except any that an order of spins or orbitals brings, so the crystal may be unstable against one.", "The hull is built from a list of measured and predicted phases of these elements, in the same method. Most of those were relaxed by a learned potential and then loosely by DFT, which in a few left the potential's cell as it was.", "In our tests the cohesive energies of 22 transition metals missed by 0.4 eV per atom on average, and a compound carries its elements' errors in proportion.", "The states at the Fermi level are averaged over about 0.1 eV.", "A label such as Si1 counts that element's sites, in the structure's order.", "The formation energy is relative to double hcp La, ferromagnetic fcc Ni, fcc Cu and diamond Si."], "caution": "Some of these results are doubtful; see the notes after them.", "values": {"formation_energy_eV_per_atom": -0.703, "energy_above_hull_meV_per_atom": 0, "cohesive_energy_eV_per_atom": 5.07, "band_gap_eV": 0.0, "states_at_fermi_level_per_eV_per_atom": 0.36, "unenhanced_sommerfeld_coefficient_mJ_per_K2_per_mol_of_atoms": 0.85, "density_g_per_cm3": 6.39, "volume_Å3_per_atom": 16.5, "magnetic_order": "none", "dimensions_of_bonding": 3, "is_polar": false, "nearest_neighbours_Å": {"Ni–Si": 2.35, "Cu–Si": 2.45, "La–Si": 3.13}, "neighbours": {"La": "8 Si (4 at 3.13 and 4 at 3.17 Å), 4 Ni at 3.17 Å and 4 Cu at 3.22 Å [1 more Si at 3.80 Å]", "Ni": "5 Si (4 at 2.35 and 1 at 2.41 Å) and 4 La at 3.17 Å", "Cu": "4 Si at 2.45 Å, 4 Cu at 2.91 Å and 4 La at 3.22 Å", "Si1": "4 Ni at 2.35 Å, 4 Si at 2.91 Å and 4 La at 3.17 Å", "Si2": "1 Ni at 2.41 Å, 4 Cu at 2.45 Å and 4 La at 3.13 Å"}, "shortest_distances_of_other_pairs_Å": {"Ni–Ni": 3.7}, "lowest_mixture_of_other_formulas": [{"formula": "LaCu2Si2", "space_group": "I4/mmm", "share_of_atoms": 0.5, "formation_energy_eV_per_atom": -0.615, "structure_is_from": "the Materials Project"}, {"formula": "LaNi2Si2", "space_group": "I4/mmm", "share_of_atoms": 0.5, "formation_energy_eV_per_atom": -0.778, "structure_is_from": "the Materials Project"}], "energy_above_that_mixture_meV_per_atom": -6}, "structure": {"origin_choice": 2, "cell": {"a": 4.112, "c": 9.76}, "sites": [["La", "2c", 0.25, 0.25, 0.2533], ["Ni", "2c", 0.25, 0.25, 0.617], ["Cu", "2a", 0.75, 0.25, 0], ["Si", "2b", 0.75, 0.25, 0.5], ["Si", "2c", 0.25, 0.25, 0.8641]], "relaxed_in": "r²SCAN", "before_relaxation": {"source": "a guess, made by putting other elements into another crystal's structure, and relaxing or resizing it with learned potentials", "space_group": "P4/nmm", "origin_choice": 2, "cell": {"a": 4.131, "c": 9.736}, "sites": [["La", "2c", 0.25, 0.25, 0.2522], ["Ni", "2c", 0.25, 0.25, 0.6159], ["Cu", "2a", 0.75, 0.25, 0], ["Si", "2b", 0.75, 0.25, 0.5], ["Si", "2c", 0.25, 0.25, 0.8639]]}}, "notes_on_the_results": {"notes": ["Learned potentials relaxed some other structures of this formula and put them higher, and DFT didn't calculate them, so one may still be lower. The nearest is in space group I-4m2, and is estimated to lie about 15 meV per atom higher.", "The relaxed crystal is itself among the listed phases, one built by analogy with a form of LaNiCuSn₂.", "No lower state came from starting with parallel or opposed spins."]}, "run_times": {"relaxation_and_ground_state": ["The learned potential PET-OMat, first guess at the structure, which DFT may not use (10 atoms): 11 s on 4 vCPUs (AMD EPYC).", "r²SCAN single point, 10 runs: from 9 s (10 atoms, 216 k-points, light settings) to 31 s (20 atoms, 98 k-points, spin-polarised, light settings) on 4 vCPUs (Intel Xeon), summing to 3.0 min.", "r²SCAN single point, 2 runs (20 atoms, 108 k-points, spin-polarised, light settings): 30 to 33 s each on 16 vCPUs (Intel Xeon).", "r²SCAN relaxation (10 atoms, 256 k-points, 5 steps): 9 s on 16 vCPUs (AMD EPYC).", "r²SCAN single point with band energies (10 atoms, 256 k-points, bands at 148 k-points): 8 s on 16 vCPUs (AMD EPYC).", "Together these used 34 vCPU-minutes."]}}